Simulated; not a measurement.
{"formula": "MgZnSi", "space_group": "Pnma", "property": "optical response and colour of a metal", "method": {"name": "r²SCAN", "program": "dft", "known_error": "In our tests on 21 metals, its reflectance near 633 nm missed the measured one by 4 percentage points in the median, but by 19 to 28 in copper, TiN and AuAl₂, and in an earlier test by 38 in VN."}, "notes": ["The spectrum is that of independent particles, without local fields or spin–orbit coupling. The free electrons' damping isn't calculated, but taken as 0.1 eV. The transitions between bands are smeared by 0.1 eV, and their lifetimes, which would smooth peaks and dips, are left out.", "A reflectance is a flat surface's at normal incidence, and the colour is that of its mirror reflection in daylight. They and ε are means over polarisations. The film is free-standing and has that mean ε, and the sunlight is AM1.5G. The sphere is far smaller than the wavelength, and a value for a range is a mean over photon energy.", "The lowest plasmon is taken as the first energy at which ε₁ rises through zero with an ε₂ under 2, or under 5 if that zero is sharp. The strongest peak of energy loss can lie far higher. Over 8 eV ε₁ often grazes zero, so the plasmon can be many eV wide, and another zero could have counted. Its energy hasn't been tested against measurement."], "values": {"unscreened_plasma_energy_of_free_electrons_eV": 3.28, "least_unscreened_plasma_energy_over_polarisations_eV": 2.94, "polarisation_of_plasmon_and_onset": "along b", "lowest_plasmon_eV": 14.86, "interband_onset_eV": null, "reflectance_percent": {"450 nm": 67, "550 nm": 58, "633 nm": 55, "650 nm": 55}, "permittivity_at_633_nm": {"ε1": 29, "ε2": 28}, "interband_ε2": {"0.5 eV": 13, "0.75 eV": 10, "1 eV": 6.2, "1.25 eV": 7.0, "1.5 eV": 13, "2 eV": 28, "3 eV": 45, "5 eV": 5.5}, "colour_CIELAB": {"L*": 81, "a*": 0, "b*": -7, "C*": 7}, "sunlight_absorbed_by_an_opaque_piece_percent": 46, "daylight_through_a_10_nm_film_percent": 10, "width_of_hyperbolic_range_eV": 0.0, "absorption_of_a_small_sphere_in_water_um2_per_um3": {"400 to 700 nm": 4.6, "700 to 1350 nm": 1.9}, "mean_interband_ε2_from_800_to_2500_nm": 9.1}, "structure": {"cell": {"a": 6.833, "b": 4.012, "c": 7.39}, "sites": [["Mg", "4c", 0.0285, 0.25, 0.1728], ["Zn", "4c", 0.1375, 0.25, 0.5609], ["Si", "4c", 0.2606, 0.25, 0.878]], "relaxed_in": "r²SCAN", "starting_structure": "a calculated one from the Alexandria database"}, "ground_state": {"method": "r²SCAN", "program": "dft", "energy_above_hull_meV_per_atom": 72, "magnetic_order": "none"}, "notes_on_the_results": {"notes": ["The free electrons' plasma energy is 3.28 eV (2.9 along a, 3.7 along b and 3.1 along c). The plasmon is given for light polarised along b, where the crystal conducts best. That polarisation's ε₁ first rises through zero at 0.85 eV, but with an ε₂ of 8.3 that is too damped to count as a plasmon. The lowest zero that is sharp, or has little loss, is the plasmon at 14.86 eV.", "Up to 8 eV, the mean ε₂ of the transitions between bands has a local peak of 50 at 2.6 eV. For light polarised along b, the ε₂ of the transitions between bands is already over 1 at 0.3 eV, the lowest energy that is looked at, so no onset is given. A clear window, in which it stays under 1 just above the plasmon, is looked for only where the plasmon lies under 5 eV.", "At 633 nm, depending on the polarisation, it reflects 59% along a, 50% along b and 57% along c, a contrast of 9 points.", "Between 0.5 and 5 eV, a small sphere of it in water absorbs with its most prominent peak at 0.82 eV, where its cross-section for each volume is 4.9 μm² per μm³ and ε is −1.5 + 8.9i for the polarisation that absorbs most. By 5 eV that cross-section has risen further, to 46. The sphere's plasmon needs ε₁ near −3.5 and a small ε₂.", "From 2.57 eV to 2.94 eV, ε₁ is negative for one polarisation and positive for another, and that is the widest of several such stretches. But to count as hyperbolic it has to be larger in size than ε₂ in both, and no such range is 0.05 eV wide. Within that stretch it comes nearest at 2.87 eV, where ε is −12 + 41i along a, 21 + 70i along b and −9.5 + 38i along c."]}, "run_times": {"this_property": ["r²SCAN single point with independent-particle optics (12 atoms, 320 k-points, 160-point k-mesh for the optics, 115 bands, k·p interpolation between the k-points): 1.7 min on 4 vCPUs (AMD EPYC)."]}}